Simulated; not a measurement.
{"material": "amorphous SiO₂/largely crystalline HfO₂ with an oxide layer of 50% In and 50% La, at 10.9×10¹⁴ cations/cm²", "family": "thinner and thicker dipole layers between amorphous silica and largely crystalline hafnia", "design": {"dopant": "In", "codopant": "La", "share": 50, "cations": 12}, "added_cations_1e14_per_cm2": {"In": 5.44, "La": 5.44}, "method": "Learned potentials made this structure. NEP89 quenched the two films, and PET-MAD relaxed them, and then, with every mass set to 25 u, melted the middle of the stack at 5000 K, held it at 3200 K for 4.5 ps, cooled it to 1400 K in 9 ps and then to 100 K, and relaxed it. r²SCAN at 500 eV (PAW, Γ point, dipole correction) then relaxed it for up to 12 steps, towards 0.12 eV/Å. Atoms tagged 0 stayed where the potentials put them, and those tagged 2 moved as one body. The undoped stacks' and crystalline oxides' values were calculated beforehand in the DFT code, with the same PAW files. A threshold shift is the vacuum step of a blank, which is the same stack with a layer of HfO₂, less this stack's. The blank's layer has as many cations as this one. What HSE06 adds to the blank is taken from a blank with eight. No cell was tested for whether bonds still join the silica to the hafnia.", "check_against_measurements": "At this dose the method failed its check. With La, Al and Y, mean shifts from the blank were 0.37 V off, where predicting no shift gives 0.29, though the three came out in the measured order. From the stack with no layer, which wasn't the check's zero, they were 0.20 V off. The measured values were interpolated or scaled from other doses, and the other elements and quantities are unchecked at this one. No measured shift was compared for In. Measured with La alone, in other stacks: −55 mV for each 10¹⁴/cm² (Suarez-Segovia et al., IEEE Electron Device Letters), and −0.35 V from a cap of unknown dose (Sato et al., VLSI Symposium 2008).", "limits": "There is no silicon channel, gate metal or fixed charge, and the layer was put at the interface by hand. The potentials have no explicit long-range electrostatics. PET-MAD's energies favour large dipoles more than r²SCAN's do, so it probably exaggerates differences between layers. The slab's free faces can set its gap. The melt's height is fixed by an assumed volume for each oxide, which the added thickness mostly repeats.", "note": "This is one small glass. Its step scatters from glass to glass by 0.6 to 1.2 V, depending on the layer, so only the mean of many is a prediction. A state's shares are as the DFT code divides it among the atoms, and another division would give other shares.", "zero_of_the_shifts": "The blank only adds HfO₂ to HfO₂, which should shift nothing, yet its vacuum step lies 0.41 ± 0.05 V from that of the stack with no layer, for an unknown cause. So the zero of these shifts is unsure by about that much, and those from the blank were mostly more negative than the measured ones.", "threshold_shift_of_all_cells_V": {"mean": -0.712, "standard_error": 0.066, "cells": 126, "mean_from_the_stack_with_no_layer": -0.309}, "r2SCAN": {"vacuum_step_hafnia_less_silica_eV": -0.766, "slab_gap_eV": 3.147, "highest_filled_state_shares": {"Si": 0.0, "O": 0.95, "Hf": 0.04, "La": 0.01, "In": 0.0}, "lowest_empty_state_shares": {"Si": 0.05, "O": 0.55, "Hf": 0.03, "La": 0.03, "In": 0.35}, "threshold_shift_V": -1.227, "largest_force_left_eV_per_angstrom": 0.06, "dopants": {"In": {"effective_coordination_number": 4.54, "oxygen_bond_angstrom": 2.099, "share_of_its_oxygens_on_Si": 0.62, "share_of_its_oxygens_on_Hf": 0.5}, "La": {"effective_coordination_number": 5.78, "oxygen_bond_angstrom": 2.43, "share_of_its_oxygens_on_Si": 0.41, "share_of_its_oxygens_on_Hf": 0.62}}, "Si_O_Si_bridges": 37, "oxygens_on_one_Si": 22, "O_O_bonds": 0}, "structure_from_the_learned_potentials": {"cell_angstrom": [10.5, 10.5, 31.0], "elements": "Si Si Si O O Si O Si O O O O O Si O Si O Si O O O Si O O Si O O O O O Si Si Si O Si Si O Si O O O O Si O Si O O O O O Si Si O O O Si Si O O O Si O O Si O O O O O O O O O O Hf O Hf Hf Hf O O Hf O O O O O O Hf Hf O Hf Hf O O Hf Hf O O Hf Hf Hf O O O Hf O Hf O Hf Hf O O O O O Hf O O Hf O O O O O O O O O O Hf O O O O O Hf O O Hf O O O Hf O O La La La O O O O O In In In O O La O O O La In O La O O In O O O In", "tags": "011111111000010101011101111100100011001111100111110000000001000010010111211122221121122112212122121221212111221211121122111121211211222121222221111111111111111111111111111111", "positions_angstrom": [[6.223, 4.49, 6.713], [5.685, 4.241, 9.675], [8.196, 2.786, 10.668], [4.041, 4.138, 9.778], [6.831, 9.067, 16.034], [2.77, 5.15, 9.919], [2.984, 5.892, 11.455], [2.237, 0.947, 16.949], [2.397, 8.521, 11.111], [4.187, 0.811, 6.062], [7.568, 8.087, 6.164], [6.368, 3.982, 8.241], [7.666, 4.291, 5.965], [8.498, 3.362, 16.952], [9.73, 7.758, 7.645], [3.431, 0.054, 14.47], [4.166, 2.169, 8.256], [0.653, 6.113, 14.921], [9.373, 4.705, 7.899], [0.595, 4.848, 13.802], [3.31, 0.222, 12.855], [3.009, 1.228, 11.59], [4.89, 8.663, 6.517], [1.975, 0.433, 15.321], [7.876, 9.724, 14.951], [4.907, 7.9, 10.785], [7.093, 10.389, 11.087], [8.298, 1.58, 9.589], [3.679, 10.112, 8.356], [10.27, 10.38, 7.373], [7.477, 0.163, 9.528], [9.988, 9.17, 8.386], [6.169, 7.696, 6.973], [6.127, 0.39, 8.538], [6.298, 7.291, 10.114], [3.394, 7.369, 10.658], [9.416, 6.224, 5.616], [9.2, 7.764, 6.11], [7.624, 7.472, 10.929], [6.001, 5.714, 10.131], [6.531, 10.432, 20.06], [2.345, 2.534, 17.151], [1.228, 9.527, 10.586], [8.571, 9.499, 9.064], [10.389, 3.931, 8.912], [3.09, 6.61, 9.215], [9.449, 3.727, 10.224], [6.568, 3.237, 10.66], [10.404, 9.432, 11.454], [8.413, 2.551, 12.27], [9.216, 4.729, 6.269], [3.746, 9.859, 6.736], [6.428, 7.874, 8.596], [5.076, 3.48, 6.107], [2.205, 9.547, 6.195], [0.645, 10.102, 6.039], [0.906, 2.618, 6.37], [0.977, 9.071, 9.007], [0.717, 1.18, 5.568], [0.763, 7.561, 14.164], [3.995, 2.358, 6.636], [5.842, 6.102, 6.675], [2.51, 2.918, 6.244], [4.596, 0.791, 9.019], [4.373, 1.023, 10.618], [0.59, 2.769, 7.99], [10.373, 3.712, 5.693], [1.801, 0.573, 10.728], [10.183, 8.895, 5.344], [7.334, 0.599, 14.321], [2.118, 5.818, 15.622], [3.609, 0.256, 17.435], [9.756, 4.478, 23.834], [6.427, 7.633, 18.993], [8.295, 4.588, 20.113], [4.93, 6.301, 14.21], [1.007, 0.343, 24.126], [6.256, 8.251, 25.223], [2.752, 3.005, 25.226], [6.256, 9.725, 23.834], [2.513, 3.088, 20.068], [9.654, 1.975, 21.502], [6.256, 1.753, 23.641], [0.894, 0.405, 17.678], [3.703, 5.906, 19.499], [4.504, 1.708, 25.599], [1.006, 1.713, 25.599], [4.536, 2.902, 21.792], [6.13, 1.583, 21.358], [9.756, 3.007, 25.226], [2.757, 9.728, 23.84], [9.762, 7.072, 21.536], [6.253, 3.003, 25.225], [6.576, 6.224, 16.419], [1.006, 6.961, 25.599], [9.759, 8.256, 25.228], [2.857, 1.544, 21.458], [2.756, 1.755, 23.64], [8.124, 0.594, 22.0], [4.506, 0.341, 24.125], [4.504, 5.59, 24.119], [8.373, 9.762, 20.415], [6.259, 7.001, 23.637], [5.29, 2.183, 19.535], [8.002, 1.708, 25.597], [0.921, 9.446, 19.265], [2.422, 0.122, 20.011], [4.429, 4.017, 20.14], [8.007, 6.958, 25.592], [1.005, 5.594, 24.123], [2.87, 6.812, 21.259], [1.002, 4.155, 25.652], [7.752, 2.929, 21.165], [0.956, 1.127, 22.01], [0.877, 8.272, 17.358], [4.504, 4.149, 25.647], [1.038, 3.37, 18.623], [4.183, 7.475, 17.337], [9.762, 1.757, 23.642], [2.757, 8.254, 25.226], [4.203, 8.25, 21.273], [7.616, 1.99, 17.293], [4.742, 4.202, 17.843], [8.231, 5.617, 21.942], [8.004, 4.151, 25.648], [4.494, 0.4, 21.937], [9.758, 9.728, 23.839], [4.318, 5.544, 21.918], [10.12, 3.514, 20.201], [6.255, 4.475, 23.834], [6.536, 5.157, 14.635], [6.272, 5.033, 19.897], [4.507, 6.956, 25.592], [2.755, 7.005, 23.639], [9.766, 7.007, 23.64], [10.001, 2.773, 17.259], [8.005, 5.59, 24.121], [1.023, 6.099, 21.902], [2.753, 4.477, 23.837], [8.006, 0.34, 24.126], [4.508, 9.398, 25.65], [8.004, 9.4, 25.651], [1.008, 9.403, 25.656], [5.468, 6.079, 18.127], [9.869, 6.084, 15.879], [7.745, 5.386, 13.18], [6.002, 1.65, 12.951], [4.458, 9.468, 19.352], [6.202, 7.047, 21.326], [8.164, 4.541, 18.012], [8.084, 8.301, 21.68], [3.543, 9.003, 14.808], [1.278, 4.636, 9.561], [8.152, 3.779, 15.411], [5.14, 7.949, 15.497], [0.73, 9.096, 15.454], [8.495, 8.967, 11.889], [9.318, 10.029, 15.782], [2.152, 7.914, 19.569], [5.189, 2.139, 17.108], [4.554, 1.092, 14.924], [1.076, 5.182, 18.322], [5.364, 3.614, 14.22], [8.703, 7.165, 17.492], [9.248, 0.69, 17.598], [3.001, 2.712, 12.192], [3.224, 4.681, 13.651], [9.124, 9.299, 18.542], [8.241, 8.62, 13.85], [9.238, 4.079, 13.483], [10.422, 8.884, 20.888], [9.685, 0.845, 19.841], [9.219, 6.402, 19.703], [2.262, 6.68, 17.678]]}, "structure_after_r2SCAN": {"cell_angstrom": [10.5, 10.5, 31.0], "elements": "Si Si Si O O Si O Si O O O O O Si O Si O Si O O O Si O O Si O O O O O Si Si Si O Si Si O Si O O O O Si O Si O O O O O Si Si O O O Si Si O O O Si O O Si O O O O O O O O O O Hf O Hf Hf Hf O O Hf O O O O O O Hf Hf O Hf Hf O O Hf Hf O O Hf Hf Hf O O O Hf O Hf O Hf Hf O O O O O Hf O O Hf O O O O O O O O O O Hf O O O O O Hf O O Hf O O O Hf O O La La La O O O O O In In In O O La O O O La In O La O O In O O O In", "tags": "011111111000010101011101111100100011001111100111110000000001000010010111211122221121122112212122121221212111221211121122111121211211222121222221111111111111111111111111111111", "positions_angstrom": [[6.223, 4.49, 6.713], [5.685, 4.227, 9.675], [8.193, 2.734, 10.616], [4.038, 4.134, 9.757], [6.83, 8.839, 15.959], [2.774, 5.162, 9.871], [2.988, 5.888, 11.399], [2.313, 0.419, 16.803], [2.395, 8.502, 11.074], [4.187, 0.811, 6.062], [7.568, 8.087, 6.164], [6.368, 3.982, 8.241], [7.666, 4.291, 5.965], [8.577, 2.87, 16.714], [9.73, 7.758, 7.645], [3.489, -0.284, 14.274], [4.166, 2.169, 8.256], [0.728, 5.792, 14.666], [9.373, 4.705, 7.899], [0.737, 4.585, 13.506], [3.228, 0.077, 12.719], [2.981, 1.153, 11.527], [4.89, 8.663, 6.517], [2.051, -0.03, 15.169], [7.882, 9.396, 14.839], [4.914, 7.896, 10.774], [7.106, 10.343, 11.046], [8.283, 1.569, 9.499], [3.679, 10.112, 8.356], [10.27, 10.38, 7.373], [7.477, 0.152, 9.496], [9.988, 9.17, 8.386], [6.169, 7.696, 6.973], [6.127, 0.39, 8.538], [6.3, 7.272, 10.106], [3.403, 7.364, 10.628], [9.416, 6.224, 5.616], [9.2, 7.764, 6.11], [7.644, 7.448, 10.884], [5.989, 5.699, 10.135], [6.573, 9.878, 19.793], [2.422, 1.997, 17.038], [1.224, 9.51, 10.576], [8.571, 9.499, 9.064], [10.389, 3.931, 8.912], [3.116, 6.617, 9.169], [9.453, 3.689, 10.213], [6.568, 3.199, 10.628], [10.418, 9.427, 11.475], [8.437, 2.334, 12.165], [9.216, 4.729, 6.269], [3.746, 9.859, 6.736], [6.428, 7.874, 8.596], [5.076, 3.48, 6.107], [2.205, 9.547, 6.195], [0.645, 10.102, 6.039], [0.906, 2.618, 6.37], [0.977, 9.071, 9.007], [0.717, 1.18, 5.568], [0.814, 7.267, 13.978], [3.995, 2.358, 6.636], [5.842, 6.102, 6.675], [2.51, 2.918, 6.244], [4.596, 0.791, 9.019], [4.384, 0.981, 10.61], [0.59, 2.769, 7.99], [10.373, 3.712, 5.693], [1.778, 0.561, 10.628], [10.183, 8.895, 5.344], [7.405, 0.246, 14.115], [2.175, 5.498, 15.411], [3.684, -0.305, 17.229], [9.789, 3.791, 23.585], [6.521, 7.087, 18.83], [8.333, 3.969, 19.89], [5.098, 6.044, 14.023], [1.04, -0.344, 23.878], [6.289, 7.564, 24.974], [2.785, 2.318, 24.977], [6.289, 9.038, 23.585], [2.556, 2.549, 19.865], [9.687, 1.341, 21.277], [6.288, 1.066, 23.392], [0.943, -0.15, 17.463], [3.769, 5.358, 19.252], [4.537, 1.021, 25.35], [1.039, 1.026, 25.35], [4.594, 2.302, 21.575], [6.17, 0.982, 21.129], [9.789, 2.32, 24.977], [2.79, 9.041, 23.591], [9.806, 6.458, 21.312], [6.286, 2.316, 24.976], [6.7, 5.841, 16.242], [1.039, 6.274, 25.35], [9.792, 7.569, 24.979], [2.897, 0.958, 21.218], [2.789, 1.068, 23.391], [8.166, -0.05, 21.75], [4.539, -0.346, 23.876], [4.536, 4.902, 23.87], [8.369, 9.114, 20.171], [6.292, 6.314, 23.388], [5.322, 1.629, 19.317], [8.035, 1.021, 25.348], [0.938, 8.888, 19.056], [2.458, -0.431, 19.758], [4.471, 3.45, 19.935], [8.04, 6.271, 25.344], [1.038, 4.907, 23.874], [2.901, 6.207, 21.023], [1.035, 3.468, 25.403], [7.792, 2.302, 20.924], [0.996, 0.509, 21.752], [0.894, 7.737, 17.161], [4.537, 3.462, 25.398], [1.092, 2.872, 18.426], [4.269, 7.008, 17.144], [9.795, 1.07, 23.393], [2.79, 7.566, 24.977], [4.241, 7.619, 21.101], [7.686, 1.518, 17.071], [4.838, 3.711, 17.545], [8.273, 4.974, 21.703], [8.037, 3.464, 25.399], [4.522, -0.217, 21.662], [9.791, 9.041, 23.59], [4.328, 4.895, 21.656], [10.152, 2.891, 19.965], [6.288, 3.788, 23.585], [6.661, 4.859, 14.42], [6.323, 4.445, 19.647], [4.54, 6.269, 25.343], [2.788, 6.318, 23.39], [9.8, 6.32, 23.391], [10.077, 2.278, 17.035], [8.038, 4.903, 23.872], [1.059, 5.467, 21.658], [2.786, 3.79, 23.588], [8.039, -0.348, 23.877], [4.541, 8.711, 25.402], [8.037, 8.713, 25.402], [1.041, 8.716, 25.407], [5.544, 5.564, 17.905], [9.907, 5.614, 15.549], [7.884, 5.098, 12.985], [6.052, 1.4, 12.828], [4.491, 8.887, 19.177], [6.239, 6.408, 21.106], [8.235, 4.035, 17.784], [8.117, 7.678, 21.466], [3.758, 8.663, 14.433], [1.276, 4.657, 9.525], [8.223, 3.344, 15.196], [5.241, 7.637, 15.361], [0.702, 8.732, 15.334], [8.512, 8.914, 11.881], [9.349, 9.696, 15.601], [2.2, 7.364, 19.362], [5.273, 1.611, 16.927], [4.592, 0.77, 14.751], [1.127, 4.676, 18.082], [5.446, 3.363, 13.996], [8.839, 6.579, 17.322], [9.284, 0.206, 17.469], [2.964, 2.624, 12.115], [3.339, 4.506, 13.498], [9.175, 8.733, 18.303], [8.188, 8.244, 13.763], [9.367, 3.798, 13.375], [10.438, 8.266, 20.654], [9.736, 0.214, 19.622], [9.284, 5.775, 19.5], [2.344, 6.186, 17.476]]}, "run_times": ["melt and quench of 2 cells with the learned potential PET-MAD, 64 runs (174 atoms): 2,218 to 4,965 s each on 4 vCPUs (AMD EPYC, Intel Xeon).", "r²SCAN relaxation, 128 runs (174 atoms): 149 to 1,180 s each on 16 vCPUs (AMD EPYC, Intel Xeon).", "HSE06 single point, 4 runs (174 atoms): 470 to 795 s each on 16 vCPUs (AMD EPYC, Intel Xeon)."]}